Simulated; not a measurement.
{"series": "Films of melt-quenched TiN between two crystals of W(110)", "what_changes": "the film's thickness", "about": "These values are gathered from the members' own records, and the series may have further members that aren't given here. A pair of members is compared in the methods that have both. The methods disagree on it if two put it in opposite orders, each by more than any stated margin, and it's otherwise too close to tell if one is within that margin. Signs are counted likewise. A percentage is null where the mean size is within the margin. Agreement between methods doesn't show that they're right.", "quantities": [{"quantity": "the specific resistance at 300 K, in fΩ m²", "methods_and_checks": ["Landauer transmission at zero bias between perfect leads, by plane-wave DFT, with every method on one structure. The value is 1/G − (1/G₁ + 1/G₂)/2, where G₁ and G₂ are the ballistic conductances of the two leads alone. Each quenched film is another random sample. In our first ten, a film's three samples spanned a median 19% in resistance, and 5% (but up to 42%) in rigid work. So a difference of that size between members may be chance, however well the methods agree on it. This method missed its lab check. On sharp joins of 27 pairs of elemental metals, the main method differed from the resistances measured in cold, mostly sputtered multilayers by a factor of 1.8 on average, with 16 too high, and several off by over threefold. A magnet counted by a quarter of the sum of its two spins' resistances. Without the 4 pairs that mix most in those samples the mean factor was 1.6. Where two pairs' measurements differ by over 75%, it ordered them rightly 83% of the time. Through a layer of h-BN it was many orders of magnitude under the one measurement, whose transferred sheet may not have been in clean contact. We found no usable measurement for a conducting liner, a residue or a compound's join."], "members": [{"member": "about 5 Å of melt-quenched TiN", "note": "The film is disordered, apart from any layering: in its most ordered slice of 16 heavy atoms, the strongest Bragg peak off the normal has 0.71 of a lattice's amplitude, against 0.65 for random places. Of its 19 N atoms, the lower lead bonds to 5 and the upper to 5. So its formula is only what was put in, and its own metal has less N to itself than in bulk TiN. Other samples, in r²SCAN: 3.07 (0.11 J/m² higher) and 3.07 (0.23 J/m² higher).", "r²SCAN": 3.54, "PBEsol": 3.18, "LAK": 3.88, "PBEsol+SOC": 3.45}, {"member": "about 10 Å of melt-quenched TiN", "note": "The film is partly ordered: in its most ordered slice of 16 heavy atoms, the strongest Bragg peak off the normal has 0.90 of a lattice's amplitude, against 0.70 for random places. Of its 39 N atoms, the lower lead bonds to 7 and the upper to 6. Other samples, in r²SCAN: 4.59 (0.09 J/m² higher) and 4.99 (0.58 J/m² higher).", "r²SCAN": 4.09, "PBEsol": 3.84, "LAK": 4.33, "PBEsol+SOC": 4.21}], "agreement": {"margin": 0.02, "all methods": {"on_each_member's_sign": {"agree": 2, "disagree": 0}, "on_each_pair's_order": {"agree": 1, "disagree": 0}}, "PBEsol against r²SCAN": {"on_each_member's_sign": {"agree": 2, "disagree": 0}, "on_each_pair's_order": {"agree": 1, "disagree": 0}, "mean_difference": -0.305, "mean_absolute_difference_as_percent_of_the_mean_size": 8.0, "mean_absolute_difference_in_changes_between_members_as_percent_of_their_mean_size": 20.0}, "LAK against r²SCAN": {"on_each_member's_sign": {"agree": 2, "disagree": 0}, "on_each_pair's_order": {"agree": 1, "disagree": 0}, "mean_difference": 0.29, "mean_absolute_difference_as_percent_of_the_mean_size": 7.6, "mean_absolute_difference_in_changes_between_members_as_percent_of_their_mean_size": 18.2}, "PBEsol+SOC against r²SCAN": {"on_each_member's_sign": {"agree": 2, "disagree": 0}, "on_each_pair's_order": {"agree": 1, "disagree": 0}, "mean_difference": 0.015, "mean_absolute_difference_as_percent_of_the_mean_size": 2.8, "mean_absolute_difference_in_changes_between_members_as_percent_of_their_mean_size": 38.2}}}, {"quantity": "the least rigid work of separation that was found, in J/m²", "methods_and_checks": ["Plane-wave DFT, at 0 K, with the other methods as single points. Each quenched film is another random sample. In our first ten, a film's three samples spanned a median 19% in resistance, and 5% (but up to 42%) in rigid work. So a difference of that size between members may be chance, however well the methods agree on it. The stack is parted at the weakest rigid cut that was found, which may run through the film, along one of its faces or just inside a lead. The rigid work of separation leaves each half's atoms as they were. Works of adhesion missed our lab check, on 12 similar pairs, nearly all with Cu. Clean cells at 0 K differed from the measurements, most of which were made hot, by 99% of their size on average (10 too high)."], "members": [{"member": "about 5 Å of melt-quenched TiN", "note": "The film is disordered, apart from any layering: in its most ordered slice of 16 heavy atoms, the strongest Bragg peak off the normal has 0.71 of a lattice's amplitude, against 0.65 for random places. Of its 19 N atoms, the lower lead bonds to 5 and the upper to 5. So its formula is only what was put in, and its own metal has less N to itself than in bulk TiN. The cut leaves 3 N of the film below it and 19 Ti + 16 N above. Other samples, in r²SCAN: 5.07 and 4.95.", "r²SCAN": 5.19, "PBEsol": 5.39, "RPBE": 4.37}, {"member": "about 10 Å of melt-quenched TiN", "note": "The film is partly ordered: in its most ordered slice of 16 heavy atoms, the strongest Bragg peak off the normal has 0.90 of a lattice's amplitude, against 0.70 for random places. Of its 39 N atoms, the lower lead bonds to 7 and the upper to 6. The cut leaves 30 N + 30 Ti of the film below it and 9 N + 9 Ti above. Other samples, in r²SCAN: 4.76 and 4.87.", "r²SCAN": 5.02, "PBEsol": 5.21, "RPBE": 4.1}], "agreement": {"margin": 0.05, "all methods": {"on_each_member's_sign": {"agree": 2, "disagree": 0}, "on_each_pair's_order": {"agree": 1, "disagree": 0}}, "PBEsol against r²SCAN": {"on_each_member's_sign": {"agree": 2, "disagree": 0}, "on_each_pair's_order": {"agree": 1, "disagree": 0}, "mean_difference": 0.195, "mean_absolute_difference_as_percent_of_the_mean_size": 3.8, "mean_absolute_difference_in_changes_between_members_as_percent_of_their_mean_size": 5.9}, "RPBE against r²SCAN": {"on_each_member's_sign": {"agree": 2, "disagree": 0}, "on_each_pair's_order": {"agree": 1, "disagree": 0}, "mean_difference": -0.87, "mean_absolute_difference_as_percent_of_the_mean_size": 17.0, "mean_absolute_difference_in_changes_between_members_as_percent_of_their_mean_size": 58.8}}}]}